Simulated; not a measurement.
{"formula": "Nb6FeGa2", "space_group": "P-62m", "property": "relaxed structure and formation energy", "method": {"name": "r²SCAN", "program": "dft", "known_error": "On magnetic metals in our tests, it missed measured formation enthalpies by 0.08 eV per atom and volumes by 2% on average. Its competing phases and elements may have used any of our builds. Put on one zero, their energies agreed within 0.13 meV per atom in nine of ten, but about one magnetic run in fifty ended in another state."}, "notes": ["A learned potential took the relaxation's first steps, and DFT finished it. No distortion of lower symmetry was looked for, except any that an order of spins or orbitals brings, so the crystal may be unstable against one.", "The hull is built from a list of measured and predicted phases of these elements, in the same method. Most of those were relaxed by a learned potential and then loosely by DFT, which in a few left the potential's cell as it was.", "In our tests the cohesive energies of 22 transition metals missed by 0.4 eV per atom on average, and a compound carries its elements' errors in proportion.", "The states at the Fermi level are averaged over about 0.1 eV.", "A label such as Nb1 counts that element's sites, in the structure's order.", "The formation energy is relative to bcc Nb, ferromagnetic bcc Fe and α-Ga.", "Our list of phases has no other structure of this formula, so none was compared.", "r²SCAN puts the magnetic metals Cr, Fe and Co too low in energy beside many of their compounds, so one that has been made can seem unstable, most of all where that element is among its competing phases. In our tests, the formation energies of CoSb, Co₂P, Zr₂Co, HfCo₂, FeGe, FeSi and Cr₃Si lay about 0.1 to 0.2 eV per atom above measured ones, but those of Pt's alloys with Cr or Fe (CrPt₃, FePt, FePt₃ and Fe₃Pt) lay about as far below.", "r²SCAN can give a metal moments that are too large, or that the real one lacks, and can choose the wrong order."], "values": {"formation_energy_eV_per_atom": -0.204, "energy_above_hull_meV_per_atom": 53, "cohesive_energy_eV_per_atom": 5.64, "band_gap_eV": 0.0, "states_at_fermi_level_per_eV_per_atom": 0.6, "unenhanced_sommerfeld_coefficient_mJ_per_K2_per_mol_of_atoms": 1.42, "density_g_per_cm3": 8.33, "volume_Å3_per_atom": 16.68, "magnetic_order": "ferromagnetic", "kind_of_order_is_decided_in_this_method": true, "net_moment_μB_per_formula_unit": 0.4, "dimensions_of_bonding": 3, "is_polar": false, "nearest_neighbours_Å": {"Nb–Fe": 2.47, "Nb–Ga": 2.74}, "neighbours": {"Nb1": "4 Ga at 2.74 Å, 8 Nb (2 at 2.93, 4 at 3.09 and 2 at 3.34 Å) and 1 Fe at 2.97 Å", "Nb2": "2 Fe at 2.47 Å (85° apart), 2 Ga at 2.74 Å and 10 Nb at 2.93 to 3.34 Å", "Fe": "9 Nb (6 at 2.47 and 3 at 2.97 Å)", "Ga": "9 Nb at 2.74 Å"}, "shortest_distances_of_other_pairs_Å": {"Fe–Fe": 3.34, "Ga–Ga": 3.34}, "lowest_mixture_of_other_formulas": [{"formula": "Nb3Ga2", "space_group": "P4/mbm", "share_of_atoms": 0.556, "formation_energy_eV_per_atom": -0.449, "structure_is_from": "the Materials Project"}, {"formula": "Nb", "share_of_atoms": 0.238}, {"formula": "Nb6Fe7", "space_group": "R-3m", "share_of_atoms": 0.206, "formation_energy_eV_per_atom": -0.033, "structure_is_from": "the Materials Project"}], "energy_above_that_mixture_meV_per_atom": 53}, "structure": {"cell": {"a": 7.203, "c": 3.341}, "sites": [["Nb", "3f", 0.4128, 0, 0], ["Nb", "3g", 0.7469, 0, 0.5], ["Fe", "1a", 0, 0, 0], ["Ga", "2d", "1/3", "2/3", 0.5]], "relaxed_in": "r²SCAN", "before_relaxation": {"source": "a calculated one from the Alexandria database", "space_group": "P-62m", "cell": {"a": 7.253, "c": 3.345}, "sites": [["Nb", "3f", 0.4113, 0, 0], ["Nb", "3g", 0.7466, 0, 0.5], ["Fe", "1a", 0, 0, 0], ["Ga", "2d", "1/3", "2/3", 0.5]]}}, "notes_on_the_results": {"notes": ["The relaxed crystal is itself among the listed phases, one from Alexandria."]}, "run_times": {"relaxation_and_ground_state": ["The learned potential PET-OMat, first guess at the structure, which DFT may not use (9 atoms): 8 s on 4 vCPUs (AMD EPYC).", "r²SCAN single point, 9 runs (9 atoms): from 14 s (432 k-points, light settings) to 61 s (720 k-points, spin-polarised) on 4 vCPUs (AMD EPYC), summing to 5.4 min.", "r²SCAN single point, 6 runs (18 atoms, spin-polarised): from 23 s (162 k-points, light settings) to 70 s (360 k-points) on 16 vCPUs (AMD EPYC), summing to 4.2 min.", "r²SCAN relaxation, 6 runs (spin-polarised): from 23 s (9 atoms, 275 k-points, 6 steps) to 54 s (18 atoms, 165 k-points, 5 steps) on 16 vCPUs (AMD EPYC), summing to 3.1 min.", "r²SCAN relaxation (9 atoms, 275 k-points, 5 steps): 20 s on 4 vCPUs (AMD EPYC).", "r²SCAN single point, 3 runs (spin-polarised, light settings): from 95 s (18 atoms, 6×6×6 k-mesh) to 7.3 min (36 atoms, 144 k-points) on 16 vCPUs (AMD EPYC), summing to 11 min.", "r²SCAN single point, 4 runs (9 atoms, spin-polarised, light settings): from 53 s (297 k-points) to 67 s (324 k-points) on 4 vCPUs (AMD EPYC), summing to 4.2 min.", "r²SCAN relaxation, 2 runs (18 atoms, 150 k-points, spin-polarised, 6 steps): 2.4 to 3.3 min each on 16 vCPUs (AMD EPYC).", "r²SCAN single point with band energies (9 atoms, 720 k-points, bands at 144 k-points, spin-polarised): 29 s on 16 vCPUs (AMD EPYC).", "Together these used 7.2 vCPU-hours."]}}